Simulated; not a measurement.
{"formula": "Ag2HgGeTeS3", "space_group": "Cm", "property": "Bader charges", "method": {"name": "r²SCAN+rVV10, with Bader's analysis of the density", "program": "our DFT code", "known_error": "In our tests on over 100 crystals, our DFT code's and VASP's mean charges of an element differed by 0.01 e in the median, and by about 0.3 e at most, in perchlorates, where our DFT code's match a calculation with all the electrons."}, "notes": ["A Bader charge is not an oxidation state: in a salt it's usually smaller, and in an alloy it also counts how the atoms share the space.", "Our own script averages the atoms' charges, and gives any maximum of the density on a bond between two like atoms of a non-metal or metalloid to those atoms.", "The values leave out spin–orbit coupling.", "The remaining notes are on the crystal's structure and ground state.", "The ground state's two gaps alone don't show whether spin–orbit coupling has inverted the bands.", "r²SCAN+rVV10 puts Cu's and Ag's filled d levels too high, so such a compound's gap is typically 0.6 to 1.1 eV too narrow, and can close."], "values": {"mean_charges_e": {"Ag": 0.37, "Hg": 0.46, "Ge": 1.18, "Te": -0.18, "S": -0.74}, "mean_basin_volumes_Å3": {"Ag": 21.5, "Hg": 25.8, "Ge": 14.8, "Te": 35.3, "S": 25.4}}, "structure": {"cell": {"a": 8.299, "b": 7.958, "c": 7.138, "beta": 124.11}, "sites": [["Ag", "4b", 0, 0.1998, 0], ["Hg", "2a", 0.4426, 0, 0.4773], ["Ge", "2a", 0.9406, 0, 0.4613], ["Te", "2a", 0.314, 0, 0.7558], ["S", "2a", 0.8217, 0, 0.6727], ["S", "4b", 0.3537, 0.2756, 0.2333]], "relaxed_in": "r²SCAN+rVV10", "starting_structure": "a calculated one from the Open Quantum Materials Database"}, "ground_state": {"method": "r²SCAN+rVV10", "program": "our DFT code", "energy_above_hull_meV_per_atom": 37, "magnetic_order": "none"}, "run_times": {"this_property": ["Our DFT code, r²SCAN+rVV10 single point with Bader charges (8 atoms, 200 k-points): 42 s on 4 vCPUs (Intel Xeon)."]}}